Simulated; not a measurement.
{"formula": "Mn2ScO6", "space_group": "P-31m", "property": "electric field gradients and quadrupole couplings", "method": {"name": "r²SCAN+U (U = 1.7 eV on Mn)", "program": "dft", "known_error": "In our tests on 74 crystals, none a known magnet or with a U, 83 quadrupole couplings lay typically 10% from the measured ones, but small ones can be far off, and in four salts with nearly degenerate d orbitals Fe's Mössbauer splittings were mostly 1.6 to 3 times too large."}, "notes": ["The gradients are for atoms at rest. Vzz is the tensor's principal value of largest size. A coupling is the size of eQVzz/h, for the isotope's tabulated quadrupole moment Q (Stone, IAEA, INDC(NDS)-0833, 2021).", "The gradients are those of the magnetic state, whose order, uneven filling of the orbitals or slight distortion can give a site a gradient or an asymmetry that the structure's symmetry forbids. Where it makes a site's atoms differ, the largest is given. An NQR line leaves out the hyperfine field of that order, which would split it.", "The remaining notes are on the crystal's structure and ground state.", "r²SCAN+U can choose the wrong magnetic order, or give one to a crystal that really has none."], "caution": "Some of these results are doubtful; see the notes after them.", "values": {"sites": {"Mn": {"Vzz_1e21_V_per_m2": 0.87, "asymmetry": 0.0, "isotope": "55Mn", "quadrupole_coupling_size_MHz": 6.91, "highest_NQR_line_MHz": 2.07}, "Sc": {"Vzz_1e21_V_per_m2": -0.98, "asymmetry": 0.0, "Vzz_axis": "along c", "isotope": "45Sc", "quadrupole_coupling_size_MHz": 5.2, "highest_NQR_line_MHz": 1.11}, "O": {"Vzz_1e21_V_per_m2": -4.73, "asymmetry": 0.35, "isotope": "17O", "quadrupole_coupling_size_MHz": 2.93, "highest_NQR_line_MHz": 0.858}}}, "structure": {"cell": {"a": 4.874, "c": 4.491}, "sites": [["Mn", "2c", "1/3", "2/3", 0], ["Sc", "1b", 0, 0, 0.5], ["O", "6k", 0.3553, 0, 0.2279]], "relaxed_in": "r²SCAN+U (U = 1.7 eV on Mn)", "starting_structure": "a calculated one from the Alexandria database"}, "ground_state": {"method": "r²SCAN+U", "program": "dft", "energy_above_hull_meV_per_atom": 82, "magnetic_order": "ferromagnetic"}, "notes_on_the_results": {"notes": ["At Mn and O, a coarser mesh of k-points may change the gradient by up to a quarter, or by 0.04 × 10²¹ V/m² where it is small.", "The remaining notes are on the crystal's structure and ground state.", "The electrons with a U may settle in several states, and this is the lowest that a search found in this cell.", "The crystal comes out as a metal with its U, which suits insulators: a U favours moments, and an order of charges or orbitals that would open a gap can be missed."]}, "run_times": {"this_property": ["r²SCAN+U single point with electric field gradients, 2 runs (9 atoms, spin-polarised): 32 s (2,366 k-points) and 70 s (5,202 k-points) on 16 vCPUs (AMD EPYC)."]}}